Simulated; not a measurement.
{"material": "amorphous SiO₂/largely crystalline HfO₂ with an oxide layer of Ti, at 10.9×10¹⁴ cations/cm²", "family": "thinner and thicker dipole layers between amorphous silica and largely crystalline hafnia", "design": {"dopant": "Ti", "codopant": null, "share": 50, "cations": 12}, "added_cations_1e14_per_cm2": {"Ti": 10.88}, "method": "Learned potentials made this structure. NEP89 quenched the two films, and PET-MAD relaxed them, and then, with every mass set to 25 u, melted the middle of the stack at 5000 K, held it at 3200 K for 4.5 ps, cooled it to 1400 K in 9 ps and then to 100 K, and relaxed it. r²SCAN at 500 eV (PAW, Γ point, dipole correction) then relaxed it for up to 12 steps, towards 0.12 eV/Å. Atoms tagged 0 stayed where the potentials put them, and those tagged 2 moved as one body. The undoped stacks' and crystalline oxides' values were calculated beforehand in the DFT code, with the same PAW files. A threshold shift is the vacuum step of a blank, which is the same stack with a layer of HfO₂, less this stack's. The blank's layer has as many cations as this one. What HSE06 adds to the blank is taken from a blank with eight. No cell was tested for whether bonds still join the silica to the hafnia.", "check_against_measurements": "At this dose the method failed its check. With La, Al and Y, mean shifts from the blank were 0.37 V off, where predicting no shift gives 0.29, though the three came out in the measured order. From the stack with no layer, which wasn't the check's zero, they were 0.20 V off. The measured values were interpolated or scaled from other doses, and the other elements and quantities are unchecked at this one. Measured with Ti alone, in other stacks: about +0.25 V for 1 nm of its oxide (Maeng et al., Applied Physics Letters 96, 082905, 2010).", "limits": "There is no silicon channel, gate metal or fixed charge, and the layer was put at the interface by hand. The potentials have no explicit long-range electrostatics. PET-MAD's energies favour large dipoles more than r²SCAN's do, so it probably exaggerates differences between layers. The slab's free faces can set its gap. The melt's height is fixed by an assumed volume for each oxide, which the added thickness mostly repeats.", "note": "This is one small glass. Its step scatters from glass to glass by 0.6 to 1.2 V, depending on the layer, so only the mean of many is a prediction. A state's shares are as the DFT code divides it among the atoms, and another division would give other shares.", "zero_of_the_shifts": "The blank only adds HfO₂ to HfO₂, which should shift nothing, yet its vacuum step lies 0.41 ± 0.05 V from that of the stack with no layer, for an unknown cause. So the zero of these shifts is unsure by about that much, and those from the blank were mostly more negative than the measured ones. This layer's mean shift is negative from the blank and positive from the stack with no layer, so the calculation doesn't show which way it moves a threshold.", "threshold_shift_of_all_cells_V": {"mean": -0.198, "standard_error": 0.073, "cells": 126, "mean_from_the_stack_with_no_layer": 0.211}, "r2SCAN": {"vacuum_step_hafnia_less_silica_eV": -1.462, "slab_gap_eV": 2.229, "highest_filled_state_shares": {"O": 0.93, "Si": 0.07, "Hf": 0.0, "Ti": 0.0}, "lowest_empty_state_shares": {"O": 0.19, "Si": 0.0, "Hf": 0.01, "Ti": 0.79}, "threshold_shift_V": 0.024, "largest_force_left_eV_per_angstrom": 0.102, "dopants": {"Ti": {"effective_coordination_number": 4.27, "oxygen_bond_angstrom": 1.855, "share_of_its_oxygens_on_Si": 0.22, "share_of_its_oxygens_on_Hf": 0.54}}, "Si_O_Si_bridges": 43, "oxygens_on_one_Si": 9, "O_O_bonds": 0}, "structure_from_the_learned_potentials": {"cell_angstrom": [10.5, 10.5, 30.0], "elements": "O Si Si O O Si Si O O Si O O O O O O Si Si O O O O O Si O O O O O Si O O Si Si Si O O O O O Si O Si O O Si O Si O O O O O O Si Si Si O Si O Si O O O O O Si Si Si O O O O O Hf O O O O O Hf O Hf O Hf O O O O Hf O O O O O Hf O Hf Hf O Hf O O Hf Hf O O O O Hf O O Hf O O Hf Hf O Hf Hf O Hf Hf O O O Hf O O O O Hf O Hf O O Hf Hf O O O O O O O O O O O O O Ti O O Ti Ti Ti Ti O Ti O O O Ti Ti O O O Ti O O O O O O Ti O O Ti Ti", "tags": "100010010110110111110011000011111010011100101100100110011100101100100111222212212121221211222221122221211212112212211212111111212112211222111111111111111111111111111111111111111111", "positions_angstrom": [[2.759, 4.252, 10.049], [0.858, 0.258, 6.468], [0.683, 7.931, 6.12], [0.767, 7.976, 7.75], [8.712, 6.06, 20.245], [5.648, 7.048, 6.375], [1.409, 3.101, 6.533], [5.756, 0.668, 15.752], [6.904, 7.275, 5.322], [2.73, 1.554, 13.028], [0.271, 9.457, 11.969], [8.52, 2.298, 7.995], [4.154, 1.292, 13.759], [6.729, 1.96, 13.647], [2.857, 6.079, 7.84], [2.302, 0.669, 11.744], [4.695, 9.04, 12.418], [5.42, 1.839, 14.61], [8.868, 7.757, 11.067], [1.953, 8.975, 10.054], [10.346, 3.455, 6.275], [1.143, 9.414, 5.586], [2.89, 3.078, 12.51], [9.432, 9.262, 11.017], [4.306, 6.373, 5.719], [8.108, 4.556, 6.774], [7.948, 8.412, 7.407], [8.141, 2.042, 5.522], [8.146, 10.217, 11.324], [7.672, 2.596, 9.361], [9.506, 5.295, 11.17], [5.279, 7.784, 11.634], [5.424, 6.223, 11.377], [8.178, 8.204, 5.786], [6.671, 10.479, 10.622], [1.36, 10.481, 7.991], [1.685, 6.778, 5.592], [3.593, 1.471, 9.505], [6.46, 9.388, 9.425], [3.045, 8.889, 12.416], [8.206, 0.493, 6.076], [6.148, 6.028, 7.523], [9.706, 3.73, 11.448], [6.993, 0.261, 7.171], [1.936, 5.45, 12.339], [1.867, 9.632, 11.546], [1.627, 2.932, 8.12], [8.802, 3.104, 6.599], [9.953, 9.512, 9.504], [5.395, 8.51, 7.104], [6.852, 3.969, 9.025], [8.69, 2.833, 10.61], [4.978, 5.381, 12.687], [9.749, 0.4, 6.59], [2.838, 5.842, 6.246], [3.078, 2.752, 8.88], [8.427, 6.317, 10.553], [6.975, 5.92, 11.1], [6.639, 9.308, 7.839], [1.596, 1.596, 5.9], [2.077, 4.066, 11.553], [2.412, 4.269, 5.96], [4.598, 5.992, 9.985], [6.709, 1.43, 9.903], [9.667, 7.594, 5.597], [8.064, 9.692, 5.081], [3.679, 5.203, 8.956], [0.899, 9.18, 8.841], [7.376, 5.182, 8.091], [8.402, 6.103, 8.945], [0.715, 3.333, 11.099], [4.136, 3.846, 8.192], [4.502, 6.567, 23.108], [4.172, 8.316, 24.918], [3.023, 10.067, 24.492], [6.981, 4.817, 24.872], [6.205, 4.875, 21.295], [9.425, 8.32, 24.916], [7.023, 10.07, 22.913], [8.584, 3.391, 19.625], [0.36, 1.317, 23.386], [8.644, 3.552, 15.649], [5.616, 4.816, 23.394], [9.035, 7.5, 17.931], [3.026, 3.067, 24.49], [1.728, 4.822, 24.869], [1.89, 5.201, 17.359], [7.029, 6.561, 22.911], [3.501, 2.812, 17.576], [7.049, 10.135, 20.751], [4.499, 3.067, 23.099], [4.498, 10.07, 23.108], [9.751, 6.571, 23.103], [1.727, 1.317, 24.858], [9.424, 4.822, 24.919], [2.007, 10.117, 20.747], [3.154, 8.392, 20.912], [8.279, 6.567, 24.496], [5.614, 1.319, 23.397], [9.422, 1.313, 24.914], [8.278, 3.068, 24.501], [2.964, 9.795, 18.776], [1.774, 3.071, 22.906], [2.119, 2.959, 20.884], [0.059, 6.339, 17.082], [7.03, 3.068, 22.914], [3.097, 1.27, 20.757], [9.75, 3.071, 23.11], [8.436, 10.034, 19.058], [7.148, 6.914, 17.068], [9.744, 10.067, 23.098], [6.983, 8.317, 24.864], [7.208, 0.277, 17.534], [1.774, 10.064, 22.905], [1.778, 6.567, 22.906], [9.781, 1.246, 19.549], [6.926, 6.707, 20.803], [4.168, 1.322, 24.918], [4.501, 8.463, 19.307], [3.026, 6.566, 24.494], [2.963, 4.752, 20.737], [6.846, 2.959, 20.798], [2.106, 6.563, 20.66], [0.504, 5.198, 15.147], [0.453, 4.66, 21.232], [0.398, 10.015, 19.436], [0.365, 4.821, 23.391], [5.426, 3.341, 19.422], [1.731, 8.319, 24.863], [0.888, 2.68, 16.25], [0.607, 8.198, 21.244], [8.278, 10.066, 24.495], [6.98, 1.321, 24.873], [9.721, 8.295, 19.71], [5.713, 8.408, 21.163], [4.171, 4.813, 24.913], [0.364, 8.321, 23.388], [5.612, 8.318, 23.394], [0.557, 1.357, 21.262], [5.846, 1.285, 21.318], [5.898, 10.181, 18.98], [8.284, 1.283, 20.866], [0.525, 6.501, 19.249], [4.326, 8.173, 17.099], [6.824, 8.989, 16.588], [6.684, 2.289, 17.471], [5.26, 3.38, 15.189], [8.814, 6.395, 15.804], [10.246, 6.787, 13.491], [6.239, 7.191, 18.921], [9.201, 1.114, 14.664], [9.275, 5.504, 14.307], [9.011, 1.556, 17.644], [0.931, 2.824, 19.162], [5.809, 5.063, 14.326], [9.879, 4.823, 19.775], [3.315, 6.466, 17.009], [5.236, 3.57, 17.711], [7.501, 4.837, 13.778], [8.355, 2.607, 14.139], [9.576, 3.547, 13.065], [6.079, 6.479, 15.365], [8.236, 8.417, 21.015], [5.026, 9.35, 15.684], [8.299, 3.439, 17.466], [0.759, 10.368, 16.612], [5.442, 10.296, 11.674], [3.294, 6.853, 18.969], [2.255, 9.453, 17.093], [5.174, 8.952, 13.959], [1.51, 7.764, 16.923], [7.082, 4.826, 17.56], [2.893, 6.522, 15.047], [3.332, 10.031, 15.769], [4.565, 5.263, 17.168], [1.817, 3.39, 17.573], [9.858, 4.582, 17.842], [1.539, 1.268, 14.072], [0.38, 1.171, 15.437], [1.504, 6.202, 13.961]]}, "structure_after_r2SCAN": {"cell_angstrom": [10.5, 10.5, 30.0], "elements": "O Si Si O O Si Si O O Si O O O O O O Si Si O O O O O Si O O O O O Si O O Si Si Si O O O O O Si O Si O O Si O Si O O O O O O Si Si Si O Si O Si O O O O O Si Si Si O O O O O Hf O O O O O Hf O Hf O Hf O O O O Hf O O O O O Hf O Hf Hf O Hf O O Hf Hf O O O O Hf O O Hf O O Hf Hf O Hf Hf O Hf Hf O O O Hf O O O O Hf O Hf O O Hf Hf O O O O O O O O O O O O O Ti O O Ti Ti Ti Ti O Ti O O O Ti Ti O O O Ti O O O O O O Ti O O Ti Ti", "tags": "100010010110110111110011000011111010011100101100100110011100101100100111222212212121221211222221122221211212112212211212111111212112211222111111111111111111111111111111111111111111", "positions_angstrom": [[2.575, 4.389, 10.082], [0.858, 0.258, 6.468], [0.683, 7.931, 6.12], [0.767, 7.976, 7.75], [8.077, 6.1, 20.311], [5.648, 7.048, 6.375], [1.409, 3.101, 6.533], [5.418, 0.637, 15.812], [6.904, 7.275, 5.322], [2.626, 1.61, 12.968], [0.251, 9.349, 11.976], [8.52, 2.298, 7.995], [4.001, 1.209, 13.712], [6.521, 1.902, 13.743], [2.857, 6.079, 7.84], [2.133, 0.657, 11.769], [4.688, 9.058, 12.422], [5.172, 1.807, 14.648], [8.779, 7.758, 11.057], [1.951, 8.961, 10.044], [10.346, 3.455, 6.275], [1.143, 9.414, 5.586], [2.926, 3.102, 12.417], [9.409, 9.233, 11.015], [4.306, 6.373, 5.719], [8.108, 4.556, 6.774], [7.948, 8.412, 7.407], [8.141, 2.042, 5.522], [8.152, 10.228, 11.318], [7.664, 2.595, 9.361], [9.492, 5.299, 11.138], [5.352, 7.794, 11.708], [5.388, 6.231, 11.412], [8.178, 8.204, 5.786], [6.675, 10.477, 10.621], [1.36, 10.481, 7.991], [1.685, 6.778, 5.592], [3.498, 1.539, 9.685], [6.465, 9.385, 9.426], [3.053, 8.895, 12.354], [8.206, 0.493, 6.076], [6.148, 6.028, 7.523], [9.611, 3.745, 11.514], [6.993, 0.261, 7.171], [1.719, 5.42, 12.482], [1.832, 9.601, 11.537], [1.627, 2.932, 8.12], [8.802, 3.104, 6.599], [9.953, 9.497, 9.512], [5.395, 8.51, 7.104], [6.852, 3.969, 9.025], [8.656, 2.832, 10.624], [4.796, 5.416, 12.678], [9.749, 0.4, 6.59], [2.838, 5.842, 6.246], [3.024, 2.78, 8.96], [8.371, 6.302, 10.568], [6.934, 5.861, 11.151], [6.639, 9.308, 7.839], [1.596, 1.596, 5.9], [1.976, 4.103, 11.607], [2.412, 4.269, 5.96], [4.554, 6.038, 10.018], [6.698, 1.424, 9.893], [9.667, 7.594, 5.597], [8.064, 9.692, 5.081], [3.605, 5.239, 9.023], [0.899, 9.18, 8.841], [7.376, 5.182, 8.091], [8.361, 6.119, 8.96], [0.627, 3.282, 11.274], [4.106, 3.863, 8.33], [3.816, 6.579, 23.204], [3.486, 8.329, 25.015], [2.337, 10.079, 24.589], [6.294, 4.829, 24.969], [5.569, 4.882, 21.396], [8.739, 8.332, 25.012], [6.337, 10.082, 23.01], [7.962, 3.412, 19.712], [-0.327, 1.329, 23.483], [8.162, 3.433, 15.739], [4.93, 4.828, 23.491], [8.475, 7.499, 18.023], [2.34, 3.079, 24.587], [1.042, 4.834, 24.965], [1.338, 5.183, 17.471], [6.343, 6.573, 23.008], [2.957, 2.787, 17.588], [6.413, 10.148, 20.867], [3.813, 3.079, 23.196], [3.812, 10.082, 23.205], [9.064, 6.583, 23.2], [1.041, 1.329, 24.955], [8.738, 4.834, 25.016], [1.376, 10.132, 20.84], [2.519, 8.425, 20.992], [7.593, 6.58, 24.592], [4.928, 1.331, 23.494], [8.736, 1.325, 25.011], [7.591, 3.08, 24.598], [2.378, 9.805, 18.829], [1.088, 3.083, 23.003], [1.456, 2.985, 20.989], [-0.456, 6.353, 17.2], [6.343, 3.08, 23.011], [2.435, 1.293, 20.869], [9.064, 3.083, 23.207], [7.836, 10.019, 19.203], [6.639, 6.869, 17.174], [9.057, 10.079, 23.194], [6.297, 8.329, 24.961], [6.63, 0.271, 17.666], [1.088, 10.076, 23.002], [1.092, 6.579, 23.003], [9.172, 1.241, 19.66], [6.288, 6.709, 20.898], [3.482, 1.334, 25.015], [3.91, 8.473, 19.391], [2.34, 6.578, 24.59], [2.297, 4.78, 20.86], [6.194, 2.968, 20.884], [1.484, 6.602, 20.758], [0.057, 5.174, 15.226], [-0.233, 4.625, 21.326], [-0.21, 10.023, 19.528], [-0.322, 4.833, 23.488], [4.785, 3.413, 19.498], [1.044, 8.331, 24.96], [0.337, 2.672, 16.317], [-0.037, 8.207, 21.343], [7.591, 10.079, 24.591], [6.294, 1.334, 24.97], [9.076, 8.302, 19.827], [5.063, 8.399, 21.249], [3.484, 4.825, 25.01], [-0.323, 8.333, 23.484], [4.926, 8.33, 23.491], [-0.105, 1.386, 21.363], [5.195, 1.306, 21.405], [5.294, 10.172, 19.088], [7.627, 1.304, 20.937], [-0.068, 6.505, 19.349], [3.739, 8.194, 17.181], [6.275, 8.948, 16.749], [6.108, 2.273, 17.629], [4.921, 3.338, 15.199], [8.361, 6.409, 15.883], [9.913, 6.832, 13.582], [5.649, 7.174, 18.997], [9.09, 1.114, 14.547], [8.897, 5.569, 14.381], [8.415, 1.527, 17.762], [0.356, 2.807, 19.223], [5.475, 5.054, 14.374], [9.237, 4.839, 19.852], [2.772, 6.459, 17.129], [4.68, 3.568, 17.777], [7.17, 4.868, 13.872], [8.135, 2.581, 14.169], [9.289, 3.653, 13.112], [5.625, 6.481, 15.43], [7.59, 8.42, 21.139], [4.626, 9.313, 15.704], [7.76, 3.391, 17.544], [0.435, 10.385, 16.56], [5.455, 10.302, 11.684], [2.719, 6.848, 19.077], [1.872, 9.412, 17.099], [5.029, 8.986, 14.002], [0.987, 7.767, 17.007], [6.526, 4.792, 17.582], [2.432, 6.57, 15.169], [2.966, 10.032, 15.742], [4.032, 5.262, 17.212], [1.274, 3.362, 17.652], [9.269, 4.593, 17.93], [1.44, 1.549, 14.054], [0.231, 1.184, 15.333], [1.115, 6.152, 14.059]]}, "run_times": ["melt and quench of 2 cells with the learned potential PET-MAD, 64 runs (180 atoms): 2,387 to 5,662 s each on 4 vCPUs (AMD EPYC, Intel Xeon).", "r²SCAN relaxation, 128 runs (180 atoms): 97 to 650 s each on 16 vCPUs (AMD EPYC, Intel Xeon).", "HSE06 single point, 4 runs (180 atoms): 464 to 600 s each on 16 vCPUs (AMD EPYC)."]}